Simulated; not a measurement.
{"formula": "BPO4", "space_group": "I-4", "property": "relaxed structure and ground state", "method": {"name": "SCAN", "program": "VASP 6.6.1", "in_general": "The crystal is relaxed with density functional theory in VASP, a plane-wave PAW code, using SCAN, a meta-GGA functional, with spin. DFT starts from a learned potential's guess (PET-MAD or PET-OMat) where that lies near the starting structure, and from the starting structure too where the guess goes far. A few collinear magnetic orders are tried wherever a moment survives, and the relaxation keeps the starting symmetry unless such an order lowers it. All this is at 0 K, for perfectly ordered crystals, without zero-point energy, spin–orbit coupling, a Hubbard U or long-range dispersion forces. VASP gives the energies, forces and stresses, and our own optimiser moves the atoms and the cell, with the stress corrected for the finite cutoff."}, "structure": {"cell": {"a": 4.344, "c": 6.644}, "sites": [["B", "2a", 0, 0, 0], ["P", "2c", 0, 0.5, 0.25], ["O", "8g", 0.1389, 0.2413, 0.1233]], "relaxed_in": "SCAN", "starting_structure": "a measured one from the Crystallography Open Database", "before_relaxation": {"space_group": "I-4", "cell": {"a": 4.332, "c": 6.64}, "sites": [["B", "2a", 0, 0, 0], ["P", "2c", 0, 0.5, 0.25], ["O", "8g", 0.138, 0.24, 0.119]]}}, "values": {"volume_Å3_per_atom": 10.45, "density_g_per_cm3": 2.8, "formation_energy_eV_per_atom": -2.512, "band_gap_eV": 8.21, "least_direct_gap_eV": 8.43, "magnetic_order": "none"}, "measured": ["Measured at an unlisted temperature: a = 4.332 Å and c = 6.640 Å (Zeitschrift für Physikalische Chemie, Abteilung B: Chemie der Elementarprozesse, Aufbau der Materie 24, 215, 1934; COD 1010299). Cells that old were often given in kX units, and so may be 0.2% too short. The relaxed volume is 0.6% larger. In the measured cell, the relaxed fractional coordinates put every atom within 0.03 Å of its measured place."], "notes_on_the_results": {"notes": ["Relaxed BPO₄: space group I-4, 6 atoms in the primitive cell, 10.45 Å³ per atom, 2.80 g/cm³", "Neighbours: B has 4 O at 1.46 Å. P has 4 O at 1.53 Å. O has 1 B at 1.46 Å and 1 P at 1.53 Å (B–O–P 132°).", "Formation energy: −2.512 eV per atom, from α-rhombohedral B (space group R-3m), black P (space group Cmce; measured enthalpies start from red P or else from white P, which lies higher) and O₂ molecules.", "Magnetism: no moments survive from a start with parallel spins.", "Band gap (SCAN): 8.21 eV, indirect, from the zone-boundary point k = (0, 0, 1) to Γ. The least direct gap is 8.43 eV, at Γ. Here k is in the reciprocal axes of the conventional cell."]}, "run_times": {"this_calculation": ["VASP, SCAN single point, 2 runs (6 atoms): 22 s (75 k-points, spin-polarised, light settings) and 25 s (300 k-points) on 4 vCPUs (Intel Xeon).", "The learned potential PET-OMat, finite-difference Hessian to precondition DFT's relaxation (6 atoms): 9 s on 4 vCPUs (AMD EPYC).", "VASP, SCAN relaxation (6 atoms, 75 k-points, 3 steps): 36 s on 4 vCPUs (Intel Xeon).", "VASP, SCAN single point with band energies (6 atoms, 144 k-points, bands at 147 k-points): 72 s on 4 vCPUs (Intel Xeon).", "Together these used 11 vCPU-minutes."]}}